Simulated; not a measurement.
{"formula": "CaSbS2I", "space_group": "C2/m", "property": "electric field gradients and quadrupole couplings", "method": {"name": "r²SCAN+rVV10", "program": "dft", "known_error": "In our tests on 74 crystals, 83 quadrupole couplings of various elements lay typically 10% from the measured ones, and within 25% four times in five, though small ones can be far off."}, "notes": ["The gradients are for atoms at rest. Vzz is the tensor's principal value of largest size. A coupling is the size of eQVzz/h, for the isotope's tabulated quadrupole moment Q (Stone, IAEA, INDC(NDS)-0833, 2021). A site's number counts its element's sites in the structure's order.", "Spin–orbit coupling is left out, which can move the gradients at and beside Sb and I. In our tests it moved some heavy elements' by next to nothing, and Bi's in Bi₂Se₃ by over half.", "The remaining notes are on the crystal's structure and ground state.", "The gap in r²SCAN+rVV10 is typically 20 to 30% too narrow, by our tests.", "With spin–orbit coupling a gap in r²SCAN+rVV10 is usually too narrow, so it needn't be nearer the real one than the gap without."], "structure": {"cell": {"a": 13.618, "b": 4.057, "c": 10.27, "beta": 94.11}, "sites": [["Ca", "2a", 0, 0, 0], ["Ca", "2c", 0, 0, 0.5], ["Sb", "4i", 0.293, 0, 0.1758], ["S", "4i", 0.0901, 0, 0.7614], ["S", "4i", 0.3526, 0, 0.9546], ["I", "4i", 0.359, 0, 0.5991]], "relaxed_in": "r²SCAN+rVV10", "starting_structure": "a calculated one, made by putting other elements into a structure from the Materials Project or the Crystallography Open Database and relaxing it with the learned potential PET-OMat"}, "values": {"sites": {"Ca1": {"Vzz_1e21_V_per_m2": -2.11, "asymmetry": 0.59, "isotope": "43Ca", "quadrupole_coupling_size_MHz": 2.08, "highest_NQR_line_MHz": 0.43}, "Ca2": {"Vzz_1e21_V_per_m2": -1.11, "asymmetry": 0.66, "isotope": "43Ca", "quadrupole_coupling_size_MHz": 1.09, "highest_NQR_line_MHz": 0.223}, "Sb": {"Vzz_1e21_V_per_m2": -23.3, "asymmetry": 0.07, "isotope": "121Sb", "quadrupole_coupling_size_MHz": 306, "highest_NQR_line_MHz": 91.7}, "S1": {"Vzz_1e21_V_per_m2": -11.8, "asymmetry": 0.71, "isotope": "33S", "quadrupole_coupling_size_MHz": 19.9, "highest_NQR_line_MHz": 10.7}, "S2": {"Vzz_1e21_V_per_m2": 10.8, "asymmetry": 0.26, "isotope": "33S", "quadrupole_coupling_size_MHz": 18.2, "highest_NQR_line_MHz": 9.2}, "I": {"Vzz_1e21_V_per_m2": 12.6, "asymmetry": 0.25, "Vzz_axis": "at 44° to its shortest bond (to Ca)", "isotope": "127I", "quadrupole_coupling_size_MHz": 209, "highest_NQR_line_MHz": 61.9}}}, "ground_state": {"method": "r²SCAN+rVV10", "program": "dft", "energy_above_hull_meV_per_atom": 25, "magnetic_order": "none"}, "notes_on_the_results": {"notes": ["By Löwdin's projections, I's p orbital along the axis of Vzz holds 1.77 electrons, and the two across it 1.83 each on average. These counts move charge from anions to cations, so they compare only between sites with like neighbours, and to about 0.03 electron. In our tests an imbalance of under 0.2 electron followed the gradient poorly."]}, "run_times": {"this_property": ["r²SCAN+rVV10 single point with electric field gradients (10 atoms, 144 k-points): 10 s on 16 vCPUs (Intel Xeon).", "r²SCAN+rVV10 single point (10 atoms, 144 k-points): 8 s on 16 vCPUs (AMD EPYC).", "Together these used 4.8 vCPU-minutes."]}}